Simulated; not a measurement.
{"formula": "ScHCl2", "space_group": "P6_3/mmc", "property": "spin–orbit splittings at the band edges", "method": {"name": "r²SCAN with spin–orbit coupling", "program": "dft", "known_error": "In our tests on 11 semiconductors with no atom heavier than tellurium, r²SCAN's split-off energies were typically 5% under the measured ones (in Carrier and Wei, arXiv:cond-mat/0403409), while its gaps are usually too narrow, and its spin splittings have had only one test against measurement (Sakano et al., arXiv:1205.3005)."}, "notes": ["The bands, and so the gap, were made self-consistent with spin–orbit coupling, with no atom moved.", "The crystal has an inversion, which with time reversal keeps every level twofold, so no band's spins are split.", "Coordinates of k are in the reciprocal axes of the conventional cell.", "The remaining notes are on the crystal's structure and ground state.", "The gap of a halide in r²SCAN+rVV10 is typically 25 to 35% too narrow, by our tests."], "values": {"r²SCAN_gap_without_the_coupling_eV": 3.37, "r²SCAN_gap_with_the_coupling_eV": 3.37, "valence_top_at": "Γ", "conduction_bottom_at": "near k = (0.13, 0, 0)", "valence_spin_splitting_meV": 0, "valence_spin_splitting_coefficient_α_eV_Å": 0, "conduction_spin_splitting_meV": 0, "conduction_spin_splitting_coefficient_α_eV_Å": 0}, "structure": {"cell": {"a": 3.464, "c": 12.882}, "sites": [["Sc", "2b", 0, 0, 0.25], ["H", "2c", "1/3", "2/3", 0.25], ["Cl", "4f", "1/3", "2/3", 0.6184]], "relaxed_in": "r²SCAN+rVV10", "starting_structure": "a calculated one from the Open Quantum Materials Database"}, "ground_state": {"method": "r²SCAN+rVV10", "program": "dft", "energy_above_hull_meV_per_atom": 0, "magnetic_order": "none"}, "notes_on_the_results": {"notes": ["Without the coupling, neither edge is a threefold level that lies clear of the other bands, so no split-off energy is given."]}, "run_times": {"this_property": ["r²SCAN single point, 2 runs (8 atoms): 4 s (363 k-points) and 5 s (98 k-points) on 4 vCPUs (AMD EPYC).", "r²SCAN single point with band energies, 2 runs (8 atoms, 98 k-points): 4 s (bands at 11 k-points) and 6 s (bands at 58 k-points) on 4 vCPUs (AMD EPYC).", "r²SCAN+SOC single point with band energies (8 atoms, 98 k-points, with a search for the band edges over many further k-points): 5 s on 16 vCPUs (AMD EPYC).", "Together these used 2.6 vCPU-minutes."]}}